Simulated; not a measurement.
{"property": "core-level binding energies and their shifts (XPS)", "surface": "bare Rh(111)", "species": "aniline (aniline), adsorbed whole. 6 of its C are each bonded to 1 Rh of the surface; its N is bonded to 1 Rh of the surface.", "structure_from": "r²SCAN+rVV10 in our DFT code relaxed it, after a search with a learned potential. It's the lowest structure found in which the adsorbate stays whole, and its reactions, which may lead lower, weren't searched for. In that functional it lies at -3.31 eV from the clean slab and the free adsorbate.", "series": ["Core levels after adsorption of ammonia and the primary amines, RNH2, on bare Rh(111), changing the group R", "Core levels after adsorption of substituted benzenes on bare Rh(111), changing the substituent", "Core levels after adsorption of aniline on the close-packed faces of bare metals, changing the metal"], "slab": "The slab was cut from the bulk crystal, with 4 atomic layers. The lowest 2 are held at the bulk's places. Here its cell has 64 Rh, N, 6 C and 7 H in all, on 0.99 nm², which makes 1.01 of the added species per nm².", "definition": "A binding energy is the energy that takes one electron out of that atom's core shell, with the other electrons relaxed and the nuclei held, as in the main line of an X-ray photoelectron spectrum (XPS). It counts from the Fermi level. For a shift from a gas, the clean face's work function is added. A shift is this line less the other, so that a positive one is a higher binding energy. Its initial-state part is the change in the depth of the shell's Kohn–Sham level without a hole, and its final-state part is the rest, which is negative where the hole is better screened. Satellites, multiplets and vibrations are left out.", "method": "Plane-wave PAW DFT in VASP 6.6.1, in r²SCAN, RPBE and PBEsol, all on that one structure, with a cutoff of 450 eV, real-space projectors, Gaussian smearing of 0.15 eV, a Γ-centred 3×3 mesh, and the Coulomb kernel cut off across the vacuum. The PAW files are Rh, N_GW, C and H. Each energy is the difference of two self-consistent total energies, with and without the hole (ΔSCF). The hole is spherical and has no spin, and the rest of the core is frozen. The runs have no spin. The electron goes to the Fermi level. Our own classical correction, for a charge and its mirror image with the calculated dipole, takes out the repulsion of the hole's periodic images. Charges are Bader's, from critic2, and count the hole's own. They're only a rough guide to a shift, since a hole makes its atom's basin swell, and the border between two atoms of one element moves easily. So a species' gain of Bader electrons overstates what the hole draws from the slab, most of all where its atom is bonded to the surface. A bond here is a distance within about 0.4 Å of the sum of two covalent radii.", "scale": "The calculation gives only differences, so each functional is made to match one measured line of each element, which no shift depends on: N 1s at 405.52 eV in NH3 gas (as given by Jana and Herbert, 2023); C 1s at 290.84 eV in CH4 gas (as given by Wang and Chong, 2025); Rh 3d5/2 at 307.2 eV from the Fermi level in rhodium (as given by the X-Ray Data Booklet).", "known_errors": "Our lab check was on faces of metals, clean and with atoms or small molecules. r²SCAN missed 19 measured shifts of the substrate's own top atoms by 0.07 eV on average, or 20% of their mean size (RPBE by 0.06 eV and PBEsol by 0.06 eV), and by 0.1 at most, and had the right sign in 15 of the 15 of 0.2 eV or more. It missed 34 binding energies by 0.20 eV on average, or 0.05% (RPBE by 0.26 eV and PBEsol by 0.27 eV), and by 0.7 at most. In a change of those from one species or surface to another it missed by 0.29 eV, or 23% of the changes' mean size. That met our own marks. It had no case like this one, with such a species on this sort of substrate, so these values' errors may be larger. On the molecules by which we chose the PAW files, r²SCAN's shifts differed on average from those of all-electron PySCF, whose whole core relaxes, by 0.04 eV for N (1%; 8 molecules; 0.02 eV in the final-state part alone) and 0.05 eV for C (1%; 10 molecules; 0.03 eV in the final-state part alone). No all-electron calculation has tested the frozen core of Rh. In tests on Al, Cu or Ru, a line moved by 0.02 eV on average and 0.07 at most with the holes twice as far apart, at the same coverage (6 holes, in PBEsol); by 0.01 eV on average and 0.02 at most with a finer k-mesh (6 holes, in PBEsol); by 0.04 eV on average and 0.14 at most with a cutoff of 600 eV and exact projectors (6 holes, in r²SCAN). At the top of a tall species the holes' distance moved one by 0.11 eV. No thicker slab of a metal was tested. No shift of a surface species from a free molecule was checked against measurements, and such a one also has the error of the face's vacuum level. The lines are for this coverage, and include the field of the species in the other cells. In three PBEsol tests outside metals, a quarter of the coverage moved a line by 0.14 to 0.37 eV, or 14 to 27% of the species' change to the vacuum level. A line also depends on its structure: bonds 0.02 Å shorter moved one molecule's Hf 4f by 0.22 eV.", "substrate": {"about": "Its own lines are of a hole in a supercell of 64 atoms of the bulk crystal, at the slab's calculated lattice. The scales' crystals have lattices of their own, so even a pure metal's line can differ a little from the one that sets its scale.", "binding_energy_eV": {"Rh 3d5/2": {"r²SCAN": 307.22, "RPBE": 307.22, "PBEsol": 307.22}}, "clean_face's_work_function_eV": {"r²SCAN": 5.14, "RPBE": 4.97, "PBEsol": 5.29}, "work_function_with_the_species_in_r²SCAN_eV": 3.65}, "lines": [{"line": "N 1s", "atom": "N1", "which_is": "N in aniline, bonded to 2 H and C, and to Rh of the surface", "atoms_like_it_with_itself": 1, "bond_lengths_ang": {"H": [1.02, 1.02], "C": [1.44], "surface Rh": [2.17]}, "height_over_the_clean_face's_outermost_heavy_atom_ang": 2.2, "binding_energy_eV": {"r²SCAN": 400.29, "RPBE": 400.26, "PBEsol": 400.27}, "shifts": [{"from": "free aniline's N bonded to 2 H and C", "eV": {"r²SCAN": 0.14, "RPBE": 0.03, "PBEsol": 0.25}, "initial-state_part_in_r²SCAN_eV": 3.01, "final-state_part_in_r²SCAN_eV": -2.87}], "in_r²SCAN": {"bader_charge_without_and_with_the_hole_e": [-1.19, -1.25], "species'_gain_of_bader_electrons_with_the_hole": 0.69, "correction_for_the_hole's_images_already_included_eV": -0.01}}, {"line": "C 1s", "atom": "C2", "which_is": "C in aniline, bonded to 2 C and N, and to Rh of the surface", "atoms_like_it_with_itself": 1, "bond_lengths_ang": {"C": [1.43, 1.46], "N": [1.44], "surface Rh": [2.19]}, "height_over_the_clean_face's_outermost_heavy_atom_ang": 2.1, "binding_energy_eV": {"r²SCAN": 285.71, "RPBE": 285.68, "PBEsol": 285.8}, "shifts": [{"from": "free aniline's C bonded to N and 2 C", "eV": {"r²SCAN": -0.49, "RPBE": -0.54, "PBEsol": -0.31}, "initial-state_part_in_r²SCAN_eV": 2.49, "final-state_part_in_r²SCAN_eV": -2.98}], "in_r²SCAN": {"bader_charge_without_and_with_the_hole_e": [0.25, -0.81], "species'_gain_of_bader_electrons_with_the_hole": 0.9, "correction_for_the_hole's_images_already_included_eV": 0.0}}, {"line": "C 1s", "atom": "C3", "which_is": "C in aniline, bonded to H and 2 C, and to Rh of the surface", "atoms_like_it_with_itself": 5, "bond_lengths_ang": {"H": [1.09], "C": [1.43, 1.46], "surface Rh": [2.17]}, "height_over_the_clean_face's_outermost_heavy_atom_ang": 2.2, "binding_energy_eV": {"r²SCAN": 284.34, "RPBE": 284.34, "PBEsol": 284.41}, "shifts": [{"from": "free aniline's C bonded to H and 2 C (the one at 289.69 eV in r²SCAN, 1.39 and 1.39 Å from its heavy neighbours)", "eV": {"RPBE": -0.29, "PBEsol": -0.07}, "initial-state_part_in_r²SCAN_eV": 2.46, "final-state_part_in_r²SCAN_eV": -2.68}], "in_r²SCAN": {"bader_charge_without_and_with_the_hole_e": [-0.09, -1.18], "species'_gain_of_bader_electrons_with_the_hole": 0.86, "range_of_the_like_atoms'_initial-state_shifts_from_this_one_eV": [-0.08, 0.19], "correction_for_the_hole's_images_already_included_eV": -0.01}}, {"line": "Rh 3d5/2", "atom": "Rh4", "which_is": "surface Rh bonded to 9 Rh, and to 2 C of the species", "atoms_like_it_with_itself": 2, "bond_lengths_ang": {"Rh": "2.67 to 2.82", "species C": [2.13, 2.19]}, "height_over_the_clean_face's_outermost_heavy_atom_ang": 0.1, "binding_energy_eV": {"r²SCAN": 307.17, "RPBE": 307.16, "PBEsol": 307.14}, "shifts": [{"from": "the substrate's own line", "eV": {"r²SCAN": -0.05, "RPBE": -0.06, "PBEsol": -0.08}, "initial-state_part_in_r²SCAN_eV": -0.33, "final-state_part_in_r²SCAN_eV": 0.28}], "in_r²SCAN": {"bader_charge_without_and_with_the_hole_e": [0.06, -0.06], "correction_for_the_hole's_images_already_included_eV": 0.0}}, {"line": "Rh 3d5/2", "atom": "Rh5", "which_is": "surface Rh bonded to 9 Rh, and to N of the species", "atoms_like_it_with_itself": 1, "bond_lengths_ang": {"Rh": "2.65 to 2.76", "species N": [2.17]}, "height_over_the_clean_face's_outermost_heavy_atom_ang": 0.1, "binding_energy_eV": {"r²SCAN": 307.11, "RPBE": 307.08, "PBEsol": 307.08}, "shifts": [{"from": "the substrate's own line", "eV": {"r²SCAN": -0.11, "RPBE": -0.14, "PBEsol": -0.14}, "initial-state_part_in_r²SCAN_eV": -0.26, "final-state_part_in_r²SCAN_eV": 0.15}], "in_r²SCAN": {"bader_charge_without_and_with_the_hole_e": [0.09, -0.03], "correction_for_the_hole's_images_already_included_eV": 0.0}}, {"line": "Rh 3d5/2", "atom": "Rh6", "which_is": "surface Rh bonded to 9 Rh, and to C of the species", "atoms_like_it_with_itself": 2, "bond_lengths_ang": {"Rh": "2.68 to 2.76", "species C": [2.2]}, "height_over_the_clean_face's_outermost_heavy_atom_ang": 0.2, "binding_energy_eV": {"r²SCAN": 306.85, "RPBE": 306.84, "PBEsol": 306.84}, "shifts": [{"from": "the substrate's own line", "eV": {"r²SCAN": -0.37, "RPBE": -0.38, "PBEsol": -0.38}, "initial-state_part_in_r²SCAN_eV": -0.54, "final-state_part_in_r²SCAN_eV": 0.17}], "in_r²SCAN": {"bader_charge_without_and_with_the_hole_e": [0.03, -0.09], "range_of_the_like_atoms'_initial-state_shifts_from_this_one_eV": [0.0, 0.08], "correction_for_the_hole's_images_already_included_eV": 0.0}}], "agreement_of_the_functionals": {"shifts_whose_sign_they_agree_on": 3, "shifts_whose_sign_they_disagree_on": 0, "other_shifts_within_0.1_eV_of_zero_in_one_or_more": 3, "their_mean_span": "0.12 eV, or 54% of the shifts' mean size"}, "clean_face's_top_atoms'_binding_energies_in_r²SCAN_eV": ["Rh bonded to 9 Rh, 0.0 Å deep: 306.79", "Rh bonded to 12 Rh, 2.2 Å deep: 307.41"], "structure": {"about": "In Å, with z along the outward normal. The atoms with lines are numbered, and the rest of the species and the slab's nearest atoms follow.", "cell_ang": [[10.714, 0.0, 0.0], [-5.357, 9.279, 0.0], [0.0, 0.0, 20.0]], "atoms": ["N1 0.00 0.00 0.00", "C2 1.31 -0.58 -0.11", "C3 3.86 -1.84 0.02", "Rh4 2.03 0.01 -2.10", "Rh5 -0.64 -0.01 -2.07", "Rh6 4.71 -0.04 -2.02", "C 2.49 0.23 -0.02", "C 3.82 -0.39 -0.03", "C 2.67 -2.63 -0.01", "C 1.34 -2.03 -0.09", "H -0.64 -0.57 0.55", "H 0.00 0.96 0.32", "H 2.41 1.26 0.31", "H 4.60 0.14 0.51", "H 4.78 -2.31 0.37", "H 2.72 -3.66 0.34", "H 0.55 -2.52 0.48", "Rh 0.74 -2.40 -2.10", "Rh 3.45 -2.43 -2.03", "Rh -1.97 2.28 -2.17", "Rh -1.94 0.71 -4.29", "Rh 0.74 0.72 -4.32", "Rh 0.71 2.33 -2.20", "Rh -3.32 -0.05 -2.16", "Rh 3.41 2.32 -2.18", "Rh 6.07 2.27 -2.17", "Rh 3.40 0.71 -4.31", "Rh -1.96 -2.38 -2.17", "Rh -0.59 -1.59 -4.29", "Rh 2.07 -1.59 -4.31", "Rh 6.12 -2.38 -2.17", "Rh 4.73 -1.59 -4.30", "Rh 6.07 0.71 -4.30", "Rh -3.30 4.55 -2.19", "Rh -0.60 4.57 -2.18"]}, "run_times": ["the ground state of a slab in VASP, in PBEsol and then RPBE and then r²SCAN (78 atoms): 1,959 s on 16 vCPUs (AMD EPYC).", "a core hole of a slab in VASP, in PBEsol and then RPBE and then r²SCAN, 6 runs (78 atoms): 1,626 to 3,097 s each on 16 vCPUs (AMD EPYC, Intel Xeon)."]}